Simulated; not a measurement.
{"formula": "MoO2Br2", "space_group": "Cc", "property": "Pockels effect", "method": {"name": "r²SCAN perturbation theory for χ⁽²⁾, the Raman tensors and the Born charges, and r²SCAN+rVV10 finite displacements for the vibrations at Γ, in a clamped cell at 0 K and at low optical frequency", "program": "The DFT code, with our own scripts for combining those by Veithen, Gonze and Ghosez's formula", "known_error": "In our tests on ten bulk crystals with gaps over 1.5 eV in r²SCAN, a main entry was typically 16% from the measured one and 0.6 to 1.3 times it, but three or four times off against films of AlN and GaN, and other entries were rougher."}, "notes": ["r is in Voigt's notation, with x along a, y along b and z normal to both. Symmetry gives the entries that aren't listed, and all change sign in the inverted crystal.", "Each largest value is over all polarisations of the light and directions of the field. The field's sense, which isn't given, is the one that makes r positive, and its parts' signs follow that.", "A field E changes the refractive index n by −n³rE/2.", "The electrons' and the ions' parts are given for the six largest entries only.", "The remaining notes are on the crystal's structure and ground state.", "The gap in r²SCAN+rVV10 is typically 20 to 30% too narrow, by our tests."], "values": {"largest_r_pm_per_V": 15.4, "largest_n3r_pm_per_V": 189, "largest_n3r_over_the_permittivity_along_the_field_pm_per_V": 22.1, "of_the_largest_r": {"light_polarised": "along c", "field": "along c", "electrons_part_pm_per_V": -0.53, "ions_part_pm_per_V": 15.9, "clamped_permittivity_along_the_field": 8.53, "vibrations_that_give_most": [{"frequency_cm-1": 718, "part_pm_per_V": 7.53, "kinetic_energy": "89% on O and 11% on Mo"}, {"frequency_cm-1": 102, "part_pm_per_V": 3.24, "kinetic_energy": "48% on Br, 36% on Mo and 16% on O"}, {"frequency_cm-1": 266, "part_pm_per_V": 2.31, "kinetic_energy": "87% on O and 12% on Mo"}]}, "r_pm_per_V": {"r33": -13.9, "r31": 4.11, "r53": 3.42, "r13": -2.65, "r42": -0.44, "r23": 0.43, "r21": -0.15, "r11": 0.1, "r51": 0.06, "r62": 0.05}, "electrons_parts_pm_per_V": {"r33": 0.76, "r31": 0.55, "r53": 0.51, "r13": 0.98, "r42": -0.39, "r23": -0.44}, "ions_parts_pm_per_V": {"r33": -14.7, "r31": 3.56, "r53": 2.91, "r13": -3.63, "r42": -0.05, "r23": 0.87}, "refractive_indices_for_light_polarised": {"along b": 2.172, "at θ = 13° from z and φ = 180° from x": 2.306, "at θ = 77° from z and φ = 0° from x": 2.436}}, "structure": {"cell": {"a": 15.43, "b": 3.91, "c": 7.65, "beta": 104.21}, "sites": [["Mo", "4a", 0, 0.0686, 0], ["O", "4a", 0, 0.0111, 0.7742], ["O", "4a", 0, 0.4927, 0.5197], ["Br", "4a", 0.1611, 0.0198, 0.6227], ["Br", "4a", 0.3389, 0.4805, 0.9632]], "relaxed_in": "r²SCAN+rVV10", "starting_structure": "a calculated one from the Materials Project"}, "ground_state": {"method": "r²SCAN+rVV10", "program": "dft", "energy_above_hull_meV_per_atom": 0, "magnetic_order": "none"}, "notes_on_the_results": {"notes": ["The electrons' response keeps r²SCAN's own gap, which is about 1.5 eV on its k-mesh, though a mesh can miss the band edges. The cell is clamped, as above its acoustic resonances, so the part that a piezoelectric strain adds is left out.", "The product n³r is largest for about the same light and field as r.", "The ratio of n³r to the clamped permittivity along the field is largest for about the same light and field as r."]}, "run_times": {"this_property": ["r²SCAN DFPT Raman tensors and χ⁽²⁾ with their ground state (10 atoms, 36 k-points, 108-point k-mesh for the density and further k-points of its own for the field's response): 4.3 min on 16 vCPUs (Intel Xeon).", "r²SCAN+rVV10 finite-difference Γ-point phonons with their ground state (10 atoms, 80 k-points): 64 s on 16 vCPUs (AMD EPYC).", "r²SCAN DFPT permittivity and Born charges with their ground state (10 atoms, 80 k-points, further k-points of its own for the field's response): 23 s on 16 vCPUs (AMD EPYC).", "Together these used 93 vCPU-minutes."]}}